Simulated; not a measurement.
{"material": "amorphous Fe₆₃Ni₂₃Nb₁₄", "nominal_atomic_percent": {"Fe": 63.0, "Nb": 14.0, "Ni": 23.0}, "how_its_cells_were_made": "The learned potential PET-OMat-S 1.0 cooled 4 melts of about 100 atoms (starting temperature 1600 to 1900 K) at 13 to 15 K/ps, with its pressure corrected to DFT's, to 45% of their starting temperature, and then to 300 K in a few ps. VASP, in r²SCAN at one k-point, with collinear spin from a ferromagnetic start, then relaxed each glass's atoms and volume at 0 K. So fast a quench leaves more disorder than a real glass has, and the composition may really crystallise or unmix.", "cell": "Number 3 of 4. One cell's values scatter about the glass's.", "atoms_in_the_cell": {"Fe": 63, "Nb": 14, "Ni": 23}, "structure": {"method": "A learned potential's quench, relaxed in r²SCAN by VASP.", "cubic_cell_side_angstrom": 10.8, "positions_angstrom": {"Fe": [[7.05, 6.34, 1.71], [0.36, 9.6, 4.45], [10.16, 6.36, 10.12], [4.87, 3.37, 7.45], [2.83, 10.67, 7.58], [1.03, 4.41, 6.25], [8.69, 7.96, 1.0], [10.44, 8.5, 8.46], [5.52, 4.98, 0.43], [8.61, 2.95, 9.38], [4.08, 2.97, 3.76], [9.06, 6.42, 7.86], [7.06, 0.88, 1.72], [0.71, 6.56, 7.34], [7.8, 6.4, 5.72], [3.26, 4.12, 1.61], [5.15, 6.19, 6.37], [6.11, 6.54, 3.94], [6.86, 1.28, 10.14], [8.1, 2.71, 5.32], [9.0, 1.38, 0.4], [2.43, 2.31, 0.1], [9.55, 0.85, 4.81], [7.49, 3.41, 1.0], [6.56, 7.33, 8.01], [4.45, 6.97, 1.96], [4.24, 9.51, 9.24], [10.05, 7.66, 5.75], [4.43, 8.99, 6.79], [5.81, 2.03, 5.54], [9.96, 3.8, 0.44], [0.47, 8.25, 0.5], [5.01, 2.35, 0.95], [6.5, 8.37, 5.48], [3.69, 7.35, 8.48], [1.95, 2.48, 4.76], [0.72, 3.46, 2.34], [3.68, 1.43, 6.01], [10.55, 4.45, 8.54], [0.43, 1.39, 1.19], [1.55, 6.66, 9.63], [2.76, 5.1, 8.12], [5.25, 5.53, 8.85], [6.57, 2.67, 3.24], [10.59, 7.91, 2.9], [10.38, 5.69, 4.07], [3.51, 5.93, 10.6], [3.44, 4.19, 5.85], [8.38, 7.37, 3.5], [4.2, 8.11, 4.39], [9.63, 5.87, 1.67], [5.01, 0.77, 3.03], [1.43, 4.32, 10.37], [6.5, 9.89, 8.81], [1.44, 7.13, 4.6], [0.1, 2.0, 9.68], [7.35, 0.5, 3.99], [5.24, 10.6, 0.44], [3.88, 3.68, 9.77], [1.54, 8.86, 6.54], [2.77, 1.34, 2.25], [1.03, 0.72, 6.02], [3.79, 5.69, 3.91]], "Nb": [[8.88, 0.04, 8.85], [2.09, 2.52, 8.0], [7.82, 5.58, 10.11], [4.68, 1.16, 8.76], [2.77, 10.38, 4.35], [9.4, 10.24, 2.32], [6.42, 9.06, 2.71], [8.18, 4.61, 3.53], [5.76, 7.84, 10.64], [9.91, 2.22, 7.11], [1.47, 6.06, 1.65], [7.39, 0.06, 6.41], [2.3, 10.76, 10.53], [7.26, 4.47, 7.36]], "Ni": [[9.5, 4.74, 6.13], [10.44, 3.19, 4.55], [7.08, 1.97, 7.78], [7.66, 9.91, 0.27], [9.09, 2.16, 2.72], [3.89, 9.62, 2.06], [0.59, 1.08, 3.46], [5.27, 10.36, 5.02], [8.29, 8.18, 9.49], [6.23, 3.42, 9.56], [10.45, 10.29, 10.63], [2.91, 6.69, 6.24], [2.97, 8.2, 0.31], [5.93, 4.36, 5.05], [5.54, 4.61, 2.63], [8.68, 9.32, 4.69], [0.63, 0.12, 8.36], [8.28, 8.61, 7.13], [1.85, 8.87, 8.99], [1.76, 4.72, 3.99], [2.33, 8.08, 2.75], [10.02, 10.1, 6.58], [1.29, 10.04, 2.02]]}}, "density": {"method": "The volume that VASP's r²SCAN gave after the learned potential's quench.", "known_error": "Against 31 measured amorphous metals it was 3% high on average, and its root-mean-square error in a change was 9%.", "g_per_cm3": 8.13}}